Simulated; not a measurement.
{"formula": "Mo6AlSn", "space_group": "Pm-3", "property": "Mössbauer parameters", "of": {"nucleus": "119Sn"}, "method": {"name": "r²SCAN", "program": "dft", "known_error": "In our tests its isomer shifts missed 27 measured ones by 0.12 mm/s on average, and its splittings were typically a quarter off, and too large for tin(II)."}, "notes": ["The parameters are for atoms at rest. Velocities are for the γ ray of 23.87 keV.", "The isomer shift is against CaSnO₃ or SnO₂, from the density at the nucleus by a straight line that is fitted to the measured shifts of 27 sites. How well it ranks similar crystals hasn't been tested.", "The values leave out spin–orbit coupling.", "The remaining notes are on the crystal's structure and ground state.", "r²SCAN puts grey tin, the reference for Sn, about 0.1 eV per atom too far below white tin, the metal (against the real difference in Mehl et al., arXiv:2010.07168). So a metal's formation energy can be about 0.1 eV too high for each Sn atom, as our fit to measured intermetallics also finds, with a wide scatter. That changes its energy above the hull only where elemental Sn is a competing phase."], "values": {"sites": {"Sn": {"isomer_shift_mm_per_s": 1.3, "quadrupole_splitting_mm_per_s": 0}}}, "structure": {"cell": {"a": 5.025}, "sites": [["Mo", "6f", 0.2437, 0, 0.5], ["Al", "1a", 0, 0, 0], ["Sn", "1b", 0.5, 0.5, 0.5]], "relaxed_in": "r²SCAN", "starting_structure": "a guess, made by putting other elements into another crystal's structure, and relaxing or resizing it with learned potentials"}, "ground_state": {"method": "r²SCAN", "program": "dft", "energy_above_hull_meV_per_atom": 32, "magnetic_order": "none"}, "notes_on_the_results": {"notes": ["By Löwdin's projections, Sn's valence shell holds 1.16 s and 2.95 p electrons. These counts move charge from anions to cations, so they compare only between sites with like neighbours, and to about 0.03 electron. In a few test crystals an s electron was worth about +3.6 mm/s of shift, and a p electron −0.4."]}, "run_times": {"this_property": ["r²SCAN single point with electric field gradients (8 atoms, 3,456 k-points): 9 s on 16 vCPUs (AMD EPYC).", "r²SCAN single point with electric field gradients (8 atoms, 1,458 k-points): 12 s on 4 vCPUs (AMD EPYC).", "r²SCAN single point (8 atoms, 686 k-points): 11 s on 4 vCPUs (AMD EPYC).", "Together these used 3.9 vCPU-minutes."]}}